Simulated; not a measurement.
{"formula": "URuSb2", "space_group": "P4/nmm", "property": "magnetic ground state among collinear orders", "method": {"name": "r²SCAN", "program": "dft", "known_error": "On compounds of Ce, Yb and the actinides in our tests, it told rightly whether a magnet has a net moment or is an antiferromagnet in 29 of 41, and gave moments to 30 of 43 that have no magnetic order."}, "notes": ["The moments are spins alone, and a site's is that within a sphere whose radius is about 0.4 of its atom's shortest bond.", "A label such as Sb2 counts that element's sites, in the structure's order.", "The values with spin–orbit coupling rest on a further run, with no atom moved and the spins started along c. All the others leave it out.", "A partly filled 5f shell has several states in r²SCAN, and a calculation can end in one that is up to 0.1 eV per atom above the lowest, with another gap and another ranking of the magnetic orders. In our tests, r²SCAN's volumes for metals with moments on uranium ran from 4% too small to 7% too large.", "The moments on uranium are the spins alone, without the orbital moment, which opposes the spin and is usually as large or larger. The real moments on uranium, and their order, may be quite different, and in many such metals they vanish.", "The fillings of the 5f orbitals in these states weren't compared, so some of the difference between them may not be a coupling of the spins.", "DFT can miss strong correlation in the 5f bands of uranium, so the real states at the Fermi level may be quite different.", "r²SCAN can give a metal moments that are too large, or that the real one lacks, and can choose the wrong order."], "caution": "Some of these results are doubtful; see the notes after them.", "values": {"magnetic_order": "antiferromagnetic", "kind_of_order_is_decided_in_this_method": true, "net_moment_μB_per_formula_unit": 0.0, "site_moments_μB": {"U": [2.3, -2.3], "Sb2": [0.03, -0.03]}, "with_spin_orbit": {"sizes_of_spin_moments_μB": {"U": 2.11}}, "without_it_on_the_same_k_points": {"sizes_of_spin_moments_μB": {"U": 2.31}}, "list_of_orders": [{"order": "the ground state's order (spins opposed in none of the U–U pairs at 4.40 Å, all at 5.48 Å and all at 5.85 Å)", "energy_meV_per_magnetic_atom": -55}, {"order": "spins opposed in all of the U–U pairs at 4.40 Å, half at 5.48 Å and half at 5.85 Å", "energy_meV_per_magnetic_atom": -35}, {"order": "spins opposed in none of the U–U pairs at 4.40 Å, all at 5.48 Å and none at 5.85 Å", "energy_meV_per_magnetic_atom": -26}, {"order": "spins opposed in none of the U–U pairs at 4.40 Å, none at 5.48 Å and all at 5.85 Å", "energy_meV_per_magnetic_atom": -15.3}, {"order": "parallel spins", "energy_meV_per_magnetic_atom": 0}]}, "structure": {"origin_choice": 2, "cell": {"a": 4.405, "c": 9.441}, "sites": [["U", "2c", 0.25, 0.25, 0.2367], ["Ru", "2a", 0.75, 0.25, 0], ["Sb", "2b", 0.75, 0.25, 0.5], ["Sb", "2c", 0.25, 0.25, 0.8416]], "relaxed_in": "r²SCAN", "starting_structure": "a calculated one from the Materials Project"}, "measured": ["The measured magnetic order is antiferromagnetic (quoted by Torikachvili et al., arXiv:1105.4277, 2011).", "A real order can be non-collinear, or repeat over a longer distance than any of the few arrangements that are calculated."], "ground_state": {"method": "r²SCAN", "program": "dft", "energy_above_hull_meV_per_atom": 0}, "notes_on_the_results": {"notes": ["By their coarse meshes of k-points, the list's energies can be several meV off.", "Spins are parallel out to 4.41 Å, and opposed in all of the U–U pairs at 5.45 Å and in all at 5.87 Å. The spins form alternating (001) layers, 4.5 to 5.0 Å apart.", "This is the lowest state found from seven collinear starts. The list's distances and energies, per U, are from rougher runs with fewer k-points, on the structure relaxed from parallel spins. With the two compared states relaxed and with the full k-points, this state lies 51 meV per U below parallel spins. The list leaves out further states, from +2.1 up."]}}